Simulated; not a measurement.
{"formula": "C12H11NO3", "space_group": "P-1", "property": "Bader charges", "method": {"name": "r²SCAN+rVV10, with Bader's analysis of the density", "program": "our DFT code", "known_error": "In our tests on over 100 crystals, our DFT code's and VASP's mean charges of an element differed by 0.01 e in the median, and by about 0.3 e at most, in perchlorates, where our DFT code's match a calculation with all the electrons."}, "notes": ["Sites are numbered by element in the order of the structure's list, and are given only where an element's atoms differ by 0.05 e or more.", "A Bader charge is not an oxidation state: in a salt it's usually smaller, and in an alloy it also counts how the atoms share the space.", "Our own script averages the atoms' charges, and gives any maximum of the density on a bond between two like atoms of a non-metal or metalloid to those atoms.", "The remaining notes are on the crystal's structure and ground state.", "In a crystal of molecules, the gap in r²SCAN+rVV10 was typically 35 to 45% narrower than by G₀W₀ in our tests."], "caution": "The crystal's structure or ground state is in some doubt; see the notes after the results.", "structure": {"cell": {"a": 3.877, "b": 10.827, "c": 11.909, "alpha": 105.19, "beta": 87.94, "gamma": 95.24}, "sites": [["C", "2i", -0.0087, 0.2677, 0.4867], ["C", "2i", 0.0587, 0.9437, 0.6474], ["C", "2i", 0.1292, 0.862, 0.5395], ["C", "2i", 0.134, 0.1081, 0.273], ["C", "2i", 0.1886, 0.3451, 0.0471], ["C", "2i", 0.1865, 0.3191, 0.4066], ["C", "2i", 0.2562, 0.2374, 0.299], ["C", "2i", 0.2541, 0.0443, 0.155], ["C", "2i", 0.3616, 0.3667, 0.1461], ["C", "2i", 0.4671, 0.2613, 0.1962], ["C", "2i", 0.4905, 0.4973, 0.2132], ["C", "2i", 0.5418, 0.7182, 0.2277], ["H", "2i", 0.0623, 0.6694, 0.4287], ["H", "2i", 0.1058, 0.2486, -0.0027], ["H", "2i", 0.1494, 0.0447, 0.6694], ["H", "2i", 0.1302, 0.4243, 0.0134], ["H", "2i", 0.2804, 0.8994, 0.4754], ["H", "2i", 0.2815, 0.4196, 0.4286], ["H", "2i", 0.1777, 0.2764, 0.7847], ["H", "2i", 0.2641, 0.7121, 0.7759], ["H", "2i", 0.4283, 0.7835, 0.1868], ["H", "2i", 0.4822, 0.7396, 0.3206], ["H", "2i", 0.436, 0.884, 0.9652], ["O", "2i", 0.2043, 0.9291, 0.1031], ["O", "2i", 0.3269, 0.483, 0.702], ["O", "2i", 0.3943, 0.5914, 0.1701], ["N", "2i", 0.4367, 0.1359, 0.114]], "relaxed_in": "r²SCAN+rVV10", "starting_structure": "a measured one from the Crystallography Open Database"}, "values": {"mean_charges_e": {"C": 0.3, "H": 0.12, "O": -1.21, "N": -1.3}, "charges_of_unlike_sites_e": {"C1": -0.03, "C2": -0.02, "C3": -0.03, "C4": -0.04, "C5": -0.05, "C6": 0.0, "C7": -0.06, "C8": 1.51, "C9": -0.05, "C10": 0.39, "C11": 1.63, "C12": 0.4, "H1": 0.08, "H2": 0.12, "H3": 0.06, "H4": 0.08, "H5": 0.04, "H6": 0.09, "H7": 0.06, "H8": 0.09, "H9": 0.1, "H10": 0.05, "H11": 0.52, "O1": -1.27, "O2": -1.22, "O3": -1.15}, "mean_basin_volumes_Å3": {"C": 9.3, "H": 5.9, "O": 16.6, "N": 13.2}}, "ground_state": {"method": "r²SCAN+rVV10", "program": "our DFT code", "energy_above_hull_meV_per_atom": 204, "magnetic_order": "none"}, "notes_on_the_results": {"notes": ["The remaining notes are on the crystal's structure and ground state.", "Its volume ends 9% smaller and its cell's a ends 7% shorter than in the measured structure from which it began. The calculation leaves out thermal and zero-point expansion."]}, "run_times": {"this_property": ["Our DFT code, r²SCAN+rVV10 single point with Bader charges (54 atoms, 90 k-points): 23 s on 16 vCPUs (AMD EPYC)."]}}